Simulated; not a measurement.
{"formula": "Ca6Ge2O", "space_group": "Fm-3m", "property": "large polarons", "method": {"name": "r²SCAN, by Fröhlich's model and Feynman's solution of it, from the band masses, the Born charges and the vibrations at Γ", "program": "dft", "known_error": "In our tests on six simple semiconductors and halides, the electrons' coupling lay within 20% of the value that follows from measurements in five (listed by Devreese, arXiv:cond-mat/0004497) and was half of it in CuCl (whose measured phonon we took from memory), and holes, edges of d or f bands and compounds of Pb, Bi or Po weren't tested."}, "notes": ["Masses are in electron masses, at the polar phonons' energy from each band edge, and α is the Fröhlich coupling. The model leaves out short-range forces, which can trap a carrier whatever its α.", "Here k is in the reciprocal vectors of the cell that is given."], "caution": "Some of these results are doubtful; see the notes after them.", "structure": {"cell": {"a": 9.562}, "sites": [["Ca", "24e", 0.2461, 0, 0], ["Ge", "8c", 0.25, 0.25, 0.25], ["O", "4a", 0, 0, 0]], "relaxed_in": "r²SCAN", "starting_structure": "a calculated one from the Materials Project"}, "values": {"electron_frohlich_coupling": null, "electron_polaron_binding_meV": null, "electron_polaron_mass_m_e": null, "hole_frohlich_coupling": null, "hole_polaron_binding_meV": null, "hole_polaron_mass_m_e": null, "mean_longitudinal_polar_phonon_meV": null}, "ground_state": {"method": "r²SCAN", "program": "dft", "energy_above_hull_meV_per_atom": 90, "magnetic_order": "none"}, "notes_on_the_results": {"notes": ["A vibration at Γ is imaginary, at 71i cm⁻¹, so the crystal would distort. That vibration's kinetic energy is 100% Ca.", "ε∞ is 15.20. What follows is for the undistorted crystal, and leaves out any vibration that stays imaginary with the long wave's own field. By the others, 1/ε∞ − 1/ε₀, as a mean over directions, is 0.0390. The longitudinal polar modes that screen most lie between 18 and 47 meV. Of all this, only ε∞ counts as a value.", "Electrons, at Γ: the conductivity mass is 0.17, and α uses ⟨√m⟩² = 0.19, over 2 bands. Summed over the polar modes, α is 0.42, and with a mean phonon of 23 meV the length √(ħ/2mω) is 29.8 Å. The polaron is bound by 9.7 meV, and its mass is 0.18. By direction and band, the masses run from about 0.078 to 0.70 or more, so one mass stands for them only roughly. None of these numbers for the electrons counts as a value, since the crystal would distort.", "Holes, at a point near k = (0.12, 0.13, 0.12): the conductivity mass is 0.41, and α uses ⟨√m⟩² = 0.51. Summed over the polar modes, α is 0.69, and with a mean phonon of 23 meV the length √(ħ/2mω) is 18.1 Å. The polaron is bound by 16.0 meV, and its mass is 0.47. With the band's anisotropy, the coupling is taken to add to the polaron's mass as α = 0.77 would in a round band. By direction and band, the masses run from about 0.34 to 2.0 or more, so one mass stands for them only roughly. None of these numbers for the holes counts as a value, since the crystal would distort, and since their band is so far from a parabola that the fitted conductivity mass may be far too light, and since in r²SCAN another valley at L, or a flat stretch of the band, lies within 0.05 eV of their edge, and the model leaves that out.", "With so narrow a calculated gap, ε∞ and a light band's mass can be far off, and the polarons' values with them.", "The remaining notes are on the crystal's structure and ground state.", "Another structure of this formula, one from Alexandria in space group P2_1/c, lies 25 meV per atom below the crystal.", "At its size, the gap in r²SCAN is typically 20 to 40% too narrow, by our tests, and can be under half the real one."]}, "run_times": {"this_property": ["r²SCAN DFPT Γ-point phonons, permittivity and Born charges with their ground state (9 atoms, 6×6×6 k-mesh, 10×10×10 k-mesh for the density and further k-points of its own for the field's response): 91 s on 16 vCPUs (Intel Xeon).", "r²SCAN single point with band energies, 5 runs (9 atoms, 5×5×5 k-mesh): from 4 s (bands at 3 k-points) to 13 s (bands at 63 k-points) on 4 vCPUs (Intel Xeon), summing to 38 s.", "Together these used 27 vCPU-minutes."]}}